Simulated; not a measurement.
{"formula": "CoMnCrO4", "space_group": "P4_122", "property": "lattice thermal conductivity", "of": {"temperature_K": 300}, "method": {"name": "the phonons' Boltzmann equation with three-phonon, four-phonon and isotope scattering but none by spins, and wave-like tunnelling between branches, on forces from r²SCAN+U", "program": "The DFT code, phono3py 4.13 and FourPhonon 1.3, with our own scripts for the force constants", "known_error": "In our test of r²SCAN near 300 K on 44 crystals that are bonded in three dimensions, it lay typically 13% above single crystals' measured values and 50% above polycrystals', and one in ten was off by a factor of 2. None of those was a metal or a magnet, or held hydrogen."}, "notes": ["The conductivity is a mean over directions, for the perfect lattice as it is at 0 K, whether or not that survives to this temperature.", "The force constants were fitted to the forces in 50 randomly displaced supercells, with Born charges found by perturbation theory with PBEsol+U, on the crystal as relaxed in that, with a U of 3.32 eV on Co, 2.8 eV on Cr and 3.9 eV on Mn.", "The strongest bonds set the cubic forces' share, which says little of a loosely held atom.", "The carriers' medians are weighted by the heat that each mode carries, and that of the free path needn't be the product of the other two. These medians follow whichever modes still carry the heat, so more scattering can raise them.", "Branches are counted from the lowest at each wavevector.", "The phonons' mesh has 245 wavevectors, and a listed mode's share of the heat is that of all its equivalent wavevectors together. The modes nearest Γ also stand for the longer waves that the mesh misses, so their shares, and those of the lowest frequencies, depend on the mesh.", "Tunnelling between branches is in the conductivity, and is left out of the shares of the heat and of the medians.", "The crystal is taken as perfectly ordered, and any mixing of its elements on one kind of site, as in a solid solution, would usually lower the conductivity, and greatly if their masses differ widely.", "An element's sites are numbered in the order in which the structure lists them.", "The heat capacity and the diffusivity too are the vibrations' alone.", "Wavevectors q are in the reciprocal axes of the conventional cell.", "The remaining notes are on the crystal's structure and ground state.", "In our tests on oxides, the gap in r²SCAN with a U missed measured ones by 0.5 eV on average, and was about as often too wide as too narrow.", "r²SCAN+U can choose the wrong magnetic order, or give one to a crystal that really has none."], "caution": "Some of these results are doubtful; see the notes after them.", "values": {"conductivity_W_per_m_K": 32, "conductivity_by_axis_W_per_m_K": {"a": 33, "b": 33, "c": 32}, "isotopically_pure_conductivity_W_per_m_K": 33, "conductivity_in_100_nm_grains_W_per_m_K": 14, "frequency_below_which_heat_is_carried_in_100_nm_grains_cm-1": {"50%": 115, "90%": 291}, "percent_of_heat_by_the_lowest_three_branches_in_100_nm_grains": 50, "lattice_thermal_diffusivity_mm2_per_s": 11, "isochoric_heat_capacity_MJ_per_m3_K": 2.92, "heat_carriers": {"median_free_path_nm": 130, "median_speed_km_per_s": 3.8, "median_lifetime_ps": 31, "percent_of_heat_capacity_that_carries_half_the_heat": 0.93}, "frequency_below_which_heat_is_carried_cm-1": {"50%": 83, "90%": 238}, "percent_of_heat_by_frequency_cm-1": {"0 to 50": 21, "50 to 100": 44, "100 to 150": 18, "150 to 200": 3, "200 to 250": 5, "250 to 300": 5, "over 300": 4}, "percent_of_heat_by_branch": {"1": 20, "2": 29, "3": 23, "4": 5, "5": 6, "6": 0, "7 to 84": 17}, "modes_that_carry_the_most_heat": [{"branch": 3, "at": "q = (1/7, 0, 1/5)", "equivalent_wavevectors": 8, "frequency_cm-1": 85, "speed_km_per_s": 7.2, "lifetime_ps": 46, "percent_of_heat": 5.5}, {"branch": 3, "at": "q = (1/7, 0, 0)", "equivalent_wavevectors": 4, "frequency_cm-1": 60, "speed_km_per_s": 7.2, "lifetime_ps": 69, "percent_of_heat": 4.9}, {"branch": 2, "at": "q = (1/7, 0, 0)", "equivalent_wavevectors": 4, "frequency_cm-1": 32, "speed_km_per_s": 3.9, "lifetime_ps": 190, "percent_of_heat": 4.0}, {"branch": 2, "at": "q = (1/7, 0, 1/5)", "equivalent_wavevectors": 8, "frequency_cm-1": 39, "speed_km_per_s": 3.5, "lifetime_ps": 99, "percent_of_heat": 2.8}, {"branch": 3, "at": "q = (1/7, 1/7, 1/5)", "equivalent_wavevectors": 8, "frequency_cm-1": 100, "speed_km_per_s": 6.6, "lifetime_ps": 30, "percent_of_heat": 2.7}, {"branch": 2, "at": "q = (1/7, 1/7, 0)", "equivalent_wavevectors": 4, "frequency_cm-1": 48, "speed_km_per_s": 4.0, "lifetime_ps": 140, "percent_of_heat": 2.5}, {"branch": 2, "at": "q = (1/7, 1/7, 1/5)", "equivalent_wavevectors": 8, "frequency_cm-1": 57, "speed_km_per_s": 4.0, "lifetime_ps": 72, "percent_of_heat": 2.4}, {"branch": 2, "at": "q = (0, 0, 1/5)", "equivalent_wavevectors": 2, "frequency_cm-1": 32, "speed_km_per_s": 3.9, "lifetime_ps": 220, "percent_of_heat": 2.2}], "heat_capacity_weighted_anharmonic_linewidth_percent_of_frequency": 0.51, "cubic_forces_at_classical_thermal_displacements_percent_of_harmonic": 15, "four_phonon_percent_of_heat_carrying_phonons_scattering": 3, "tunnelling_percent_of_conductivity": 2}, "structure": {"cell": {"a": 5.887, "c": 8.315}, "sites": [["Co", "4a", 0, 0.2453, 0], ["Mn", "4c", 0.2483, 0.2483, 0.375], ["Cr", "4b", 0.5, 0.2461, 0], ["O", "8d", 0.0268, 0.2435, 0.7681], ["O", "8d", 0.2433, 0.4674, 0.9888]], "relaxed_in": "r²SCAN+U (U = 2.3 eV on Co, 1.7 eV on Mn and 1 eV on Cr)", "starting_structure": "a calculated one from the Open Quantum Materials Database"}, "ground_state": {"method": "r²SCAN+U", "program": "dft", "energy_above_hull_meV_per_atom": 73, "magnetic_order": "antiferromagnetic"}, "notes_on_the_results": {"notes": ["Those differ slightly, which adds to the error of any difference between the runs, and can by itself fail a check.", "The forces are those of the antiferromagnetic state that was calculated, at 0 K. Its spins or orbitals then have less symmetry than the crystal, so the fit averages the force constants over their domains, and misses the harmonic forces by 2.0%. Heat that the spins carry is left out, and so is their scattering of phonons. That scattering would lower the lattice's part, above all where the spins are disordered. In our test at 300 K, MnF₂, MnO and MnTe, and NiO and Fe₂O₃ with a U, came out at 0.7 to 1.4 times their measured conductivities, but Cr₂O₃ at 3.4 times.", "The conductivity would be 3% higher without four-phonon scattering, and 1% lower in the relaxation-time approximation.", "Our own correction for the longest sound waves, which phono3py's mesh samples poorly, gives 15% of the conductivity.", "The grains' walls are taken to scatter every phonon. The conductivity in grains includes 0.51 W/(m K) of tunnelling, which was calculated again with the walls' scattering added to the modes' widths.", "By the fitted force constants, the lowest optical mode at Γ is 132 cm⁻¹, moving the atoms mostly perpendicular to c, with 29% of its kinetic energy on Mn, 27% on O (14% on O1 and 13% on O2), 23% on Co and 21% on Cr; and the lowest mode of the waves that double the cell, at Z, is 75 cm⁻¹, moving the atoms mostly perpendicular to c, with 28% of its kinetic energy on Mn, 27% on O (14% on O1 and 13% on O2), 24% on Co and 22% on Cr. A mode can be low because its atoms are heavy, so these shares needn't show which atom is held most loosely.", "A separate calculation of its harmonic spectrum, by frozen waves, found no imaginary mode at its own wavevectors."]}, "run_times": {"this_property": ["Drawing of randomly displaced supercells: 3 s on 4 vCPUs (Intel Xeon).", "r²SCAN+U single point, 51 runs (spin-polarised): from 71 s (112 atoms, 2 k-points) to 26 min (140 atoms, 6 k-points) on 16 vCPUs, summing to 4.1 h.", "r²SCAN+U single point (112 atoms, 3 k-points, spin-polarised): 97 s on 32 vCPUs (AMD EPYC).", "r²SCAN+U single point, with its SCF unconverged, 2 runs (140 atoms, 6 k-points, spin-polarised): 31 to 70 min each on 16 vCPUs.", "r²SCAN+U single point, 2 runs (140 atoms, 6 k-points, spin-polarised): 98 min to 1.8 h each on 32 vCPUs (Intel Xeon).", "PBEsol+U single point (28 atoms, 36 k-points, spin-polarised): 25 s on 4 vCPUs (AMD EPYC).", "PBEsol+U single point (28 atoms, 150 k-points, spin-polarised): 26 s on 16 vCPUs (AMD EPYC).", "PBEsol+U relaxation (28 atoms, 36 k-points, spin-polarised, 5 steps): 15 s on 16 vCPUs (AMD EPYC).", "PBEsol+U single point with band energies, 3 runs (28 atoms, 150 k-points, spin-polarised): from 26 s (bands at 10 k-points) to 87 s (bands at 97 k-points) on 16 vCPUs, summing to 3.0 min.", "PBEsol+U DFPT permittivity and Born charges with their ground state (28 atoms, 60 k-points, further k-points of its own for the field's response, spin-polarised): 82 s on 16 vCPUs (AMD EPYC).", "phono3py and FourPhonon, phonon Boltzmann transport with three-phonon scattering and randomly sampled four-phonon processes, after a fit of force constants to given forces (28 atoms, 245 three-phonon q-points): 4.2 min on 16 vCPUs (AMD EPYC).", "Together these used 205 vCPU-hours."]}}